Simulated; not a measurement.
{"formula": "CaO", "space_group": "Fm-3m", "property": "sound speeds, the Debye temperature, and rough estimates of the thermal conductivity", "method": {"name": "Christoffel's equation for sound, starting from the crystal as relaxed in r²SCAN+D3", "program": "dft", "run_in": "r²SCAN+D3", "by_quantity": ["Debye temperature, longitudinal speed of sound, transverse speed of sound: r²SCAN+D3, from the elastic constants"], "in_general": "The elastic constants, from strained cells in the ground state's own method, give the speeds and the Debye temperature. Cahill's model gives the conductivity of a glass, and Slack's formula a rough one for the crystal, with no scattering calculated and the anharmonicity guessed from Poisson's ratio. In our test on 51 measured crystals, with r²SCAN's elastic constants, Slack's was typically off by a factor of 2.6, either way. The ground state's own program gives the stresses. Our own scripts fit the elastic constants to them, and apply the published formulas."}, "values": {"longitudinal_sound_speed_of_a_polycrystal_in_km/s": 8.26, "shear_sound_speed_of_a_polycrystal_in_km/s": 4.97, "Debye_mean_of_the_sound_speeds_in_km/s": 5.5, "highest_sound_speed_in_any_direction_in_km/s": 8.45, "lowest_sound_speed_in_any_direction_in_km/s": 4.82, "acoustic_impedance_of_a_polycrystal_in_MRayl": 28.3, "Debye_temperature_from_the_elastic_constants_in_K": 685, "least_lattice_thermal_conductivity_at_300_K_by_Cahill's_model_in_W/(m_K)": 1.35, "lattice_thermal_conductivity_at_300_K_by_Slack's_formula_in_W/(m_K)": 81.1}, "structure": {"cell": {"a": 4.774}, "sites": [["Ca", "4a", 0, 0, 0], ["O", "4b", 0.5, 0.5, 0.5]], "relaxed_in": "r²SCAN+D3", "starting_structure": "a measured one from the Crystallography Open Database"}, "notes_on_the_results": {"notes": ["Sound, from the elastic constants by the DFT code's r²SCAN+D3: in a polycrystal 8.26 km/s lengthwise and 4.97 in shear, from a bulk modulus of 121 GPa, a shear modulus of 84.6 GPa and a density of 3.42 g/cm³. Its acoustic impedance is 28.3 MRayl.", "The three waves' speeds in km/s are 8.45, 4.82 and 4.82 along a. Over all directions they range from 4.82 to 8.45.", "Debye temperature: 685 K, from a mean speed of 5.50 km/s, which is over the single crystal's directions and weights the slowest waves most.", "Cahill's model gives 1.35 W/(m K) at 300 K for the conductivity that its lattice would have as a glass, which is roughly the least that it could have.", "Slack's formula gives 81 W/(m K) at 300 K, for 2 atoms in the primitive cell and a Grüneisen parameter of 1.35, which is only guessed from Poisson's ratio, 0.22. No scattering of phonons was calculated."]}, "run_times": {"this_calculation": ["r²SCAN+D3 relaxation in a fixed cell for the elastic constants, 2 runs (2 atoms, 9×9×9 k-mesh, 1 step): 2 to 3 s each on 4 vCPUs (Intel Xeon)."]}}